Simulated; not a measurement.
{"material": "Fm-3m MgO(100) on Fm-3m TiN(100)", "what": "A dielectric film's permittivity, and the inverse capacitance of its ideal interface, calculated in r²SCAN+rVV10", "check_against_measurements": "The interface capacitance from this method failed its check against measurements, so it is only an ideal, abrupt interface's and shouldn't be taken for a real device's. On six measured capacitors it did worse than guessing, being about 60 m²/F too low for two of amorphous Al₂O₃, for which sapphire stood in, and from 7 too low to 9 too high for the others. The permittivities were far better than guessing, but also missed the bars that were set beforehand: the static one through a few crystals with soft modes, and the electronic one narrowly.", "cell": {"method": "Both lattices are from r²SCAN+rVV10 in VASP, and the electrode is strained to fit the film. This is the pair's smallest fit, whose faces needn't be those that would grow. The learned potential PET-MAD, with D3's dispersion, relaxed 32 placings and chose the endings and how the two lie. r²SCAN+rVV10 in our DFT code then relaxed the stack to 0.01 eV/Å, within any symmetry that it nearly had, and with the electrode's last 3 Å held where that potential left it. The DFT runs have no spin. It wasn't searched for unstable modes, and nothing tests whether the two would react.", "film": {"bulk_lattice_lengths_A": [4.185, 4.185, 4.185], "atoms": 22, "thickness_between_outer_atoms_A": 21.0, "plane_at_the_interface_before_relaxing": "1 Mg and 1 O"}, "electrode": {"bulk_lattice_lengths_A": [4.233, 4.233, 4.233], "atoms": 10, "thickness_between_outer_atoms_A": 8.6, "plane_at_the_interface_before_relaxing": "1 Ti and 1 N", "strain_in_the_plane": "−1.1% and −1.1%"}, "shortest_distance_across": "2.14 Å, from the electrode's N to the film's Mg"}, "definitions": "The permittivity is along the film's normal. For a film of thickness t, 1/C per area is t/(ε ε₀) plus this one interface's inverse capacitance, and a capacitor's other interface adds its own. t counts from where the film would begin if all its atoms had the density of its middle, and each Å by which that plane is moved into the film adds 11.29/ε m²/F. A negative value only means that the film acts thinner than t. The added oxide thickness is the same quantity in Å of SiO₂. The electrode's imperfect screening is included. A small part of that, the Fermi level's rise within its bands, was worked out from its levels outside the program. Here t counts from 1.09 Å above the electrode's highest atom. Our DFT code's own output counts t from the input's dielectric_boundary, midway between the two sides, and lacks that small part, so it prints another value.", "with_relaxed_ions": {"method": "r²SCAN+rVV10, on 9×9 k-points with 0.15 eV of Gaussian smearing. A charged sheet over the film draws in 3×10¹² holes per cm², and the values come from a straight line through the potential's change in the film. The ions relax in its field, at 0 K, with the film free along its normal and in shear but clamped in its plane. Constant forces cancel those that the first relaxation left. Electrons were tried first, with frozen ions, and gave no value.", "program": "Our DFT code (PAW, 500 eV)", "known_error": "The permittivity was a median of 4% from measurements at room temperature, on 39 crystals, but four of the five measured above 30 came out 18 to 110% too high. The inverse capacitance failed its check, and in trials on about 40 stacks a thicker film, a tighter relaxation or an electrode's finer k-mesh moved it by up to 0.8 m²/F, but for one that then fell into another structure.", "errors_from_the_lines_bend_and_any_leak_alone": {"permittivity": 0.005, "inverse_capacitance_m2_per_F": 0.007}, "static_permittivity": 9.83, "inverse_interface_capacitance_m2_per_F": 0.6, "added_oxide_thickness_A": 0.2}, "with_frozen_ions": {"method": "r²SCAN+rVV10, on 9×9 k-points with 0.15 eV of Gaussian smearing. A charged sheet over the film draws in 3×10¹² holes per cm², and the values come from a straight line through the potential's change in the film. The ions are frozen. Electrons were tried first, with frozen ions, and gave no value.", "program": "Our DFT code (PAW, 500 eV)", "known_error": "The permittivity was 5% too high on average, against 36 measured crystals. This inverse capacitance wasn't compared with measurements. A k-mesh twice as fine moved it by up to 0.3 m²/F on ten electrodes. VASP repeated it within 0.5 on five of the six stacks that had a value in both codes.", "errors_from_the_lines_bend_and_any_leak_alone": {"permittivity": 0.0008, "inverse_capacitance_m2_per_F": 0.01}, "electronic_permittivity": 3.02, "inverse_interface_capacitance_m2_per_F": 1.7, "added_oxide_thickness_A": 0.6}, "bulk_crystal": {"method": "The dielectric response of the film's bulk crystal in r²SCAN+rVV10, along the film's normal, at 0 K and in a fixed cell", "program": "our DFT code", "known_error": "Against measurements, the electronic value was 5% too high on average (41 crystals). The static one was a median of 5% off (43), but up to 60% too high where a mode is soft, and over three times too high in rutile.", "pressure_at_this_lattice_GPa": 1.3, "static_permittivity": 9.38, "electronic_permittivity": 3.01}, "structure": {"about": "As relaxed above. The first 22 atoms are the film's.", "cell_in_the_plane_A": [[2.959, 0.0], [0.0, 2.959]], "symbols": "Mg O Mg O Mg O Mg O Mg O Mg O Mg O Mg O Mg O Mg O Mg O Ti N Ti N Ti N Ti N Ti N", "positions_A": "2.96 2.96 37.73; 1.48 1.48 37.77; 1.48 1.48 35.65; 2.96 2.96 35.65; 2.96 2.96 33.55; 1.48 1.48 33.55; 1.48 1.48 31.45; 0.00 0.00 31.45; 2.96 2.96 29.35; 1.48 1.48 29.35; 1.48 1.48 27.24; 0.00 2.96 27.24; 0.00 0.00 25.14; 1.48 1.48 25.14; 1.48 1.48 23.04; 2.96 0.00 23.04; 0.00 2.96 20.94; 1.48 1.48 20.94; 1.48 1.48 18.84; 0.00 2.96 18.84; 0.00 2.96 16.74; 1.48 1.48 16.74; 1.48 1.48 6.20; 0.00 2.96 6.00; 0.00 2.96 8.20; 1.48 1.48 8.19; 1.48 1.48 10.31; 0.00 2.96 10.32; 0.00 2.96 12.45; 1.48 1.48 12.42; 1.48 1.48 14.48; 0.00 2.96 14.59"}, "run_times": ["structure search with the learned potential PET-MAD and D3 (32 atoms): 82 s on 16 vCPUs (Intel Xeon).", "r²SCAN+rVV10 relaxation of the stack in our DFT code (32 atoms): 25 s on 16 vCPUs (AMD EPYC).", "r²SCAN+rVV10 gating of the stack with frozen ions in our DFT code, 2 runs (32 atoms): 51 s each on 16 vCPUs (AMD EPYC).", "r²SCAN+rVV10 gating of the stack with relaxed ions in our DFT code (32 atoms): 141 s on 16 vCPUs (AMD EPYC).", "r²SCAN+rVV10 dielectric response of the bulk crystal in our DFT code (2 atoms): 12 s on 16 vCPUs (AMD EPYC)."]}